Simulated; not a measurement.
{"formula": "Cr2(SO4)3", "space_group": "R-3", "property": "relaxed structure and ground state", "method": {"name": "SCAN", "program": "VASP 6.6.1", "in_general": "The crystal is relaxed with density functional theory in VASP, a plane-wave PAW code, using SCAN, a meta-GGA functional, with spin. DFT starts from a learned potential's guess (PET-MAD or PET-OMat) where that lies near the starting structure, and from the starting structure too where the guess goes far. A few collinear magnetic orders are tried wherever a moment survives, and the relaxation keeps the starting symmetry unless such an order lowers it. All this is at 0 K, for perfectly ordered crystals, without zero-point energy, spin–orbit coupling, a Hubbard U or long-range dispersion forces. VASP gives the energies, forces and stresses, and our own optimiser moves the atoms and the cell, with the stress corrected for the finite cutoff."}, "values": {"volume_Å3_per_atom": 12.3, "density_g_per_cm3": 3.12, "formation_energy_eV_per_atom": -1.791, "band_gap_eV": 3.3, "least_direct_gap_eV": 3.35, "magnetic_order": "antiferromagnetic", "net_spin_moment_μB_per_formula_unit": 0.0, "largest_atomic_spin_moment_μB": 2.39}, "structure": {"cell": {"a": 8.114, "c": 21.997}, "sites": [["Cr", "6c", 0, 0, 0.1439], ["Cr", "6c", 0, 0, 0.3486], ["S", "18f", 0.0024, 0.2908, 0.7493], ["O", "18f", 0.0084, 0.8023, 0.1925], ["O", "18f", 0.0368, 0.2066, 0.0889], ["O", "18f", 0.0859, 0.2265, 0.7017], ["O", "18f", 0.0865, 0.2289, 0.4001]], "relaxed_in": "SCAN", "starting_structure": "a measured one from the Crystallography Open Database", "before_relaxation": {"space_group": "R-3", "cell": {"a": 8.124, "c": 21.944}, "sites": [["Cr", "6c", 0, 0, 0.1439], ["Cr", "6c", 0, 0, 0.3492], ["S", "18f", 0.0023, 0.2908, 0.7493], ["O", "18f", 0.0073, 0.8036, 0.1927], ["O", "18f", 0.0349, 0.2049, 0.0891], ["O", "18f", 0.0824, 0.2252, 0.7009], ["O", "18f", 0.0849, 0.2271, 0.4008]]}}, "measured": ["Measured at an unlisted temperature: a = 8.124 Å and c = 21.944 Å (Zeitschrift für Kristallographie 204, 57, 1993; COD 9011500). The relaxed volume is the same. In the measured cell, the relaxed fractional coordinates put every atom within 0.03 Å of its measured place."], "notes_on_the_results": {"notes": ["Relaxed Cr₂(SO₄)₃: space group R-3, 34 atoms in the primitive cell, 12.30 Å³ per atom, 3.12 g/cm³", "Neighbours: Cr1 and Cr2 have 6 O at 1.95 to 1.98 Å [CrO₆ octahedron, angles 84 to 97°]. S has 4 O (3 at 1.47 and 1 at 1.48 Å). O1, O2, O3 and O4 have 1 S at 1.47 to 1.48 Å and 1 Cr at 1.95 to 1.98 Å (S–O–Cr 136 to 152°).", "Formation energy: −1.791 eV per atom, from antiferromagnetic bcc Cr (space group Im-3m), orthorhombic S₈ (space group Fddd) and O₂ molecules.", "Magnetism: antiferromagnetic, with no net moment. Spins are opposed in all of the Cr1–Cr2 pairs at 4.50 Å and in all of the Cr2–Cr2 pairs at 4.73 Å. The spins form alternating (012) layers, 2.4 to 3.5 Å apart. The moments within atomic spheres, whose radii are about 0.4 of each atom's shortest bond and so grow with it, are Cr1 ±2.39, Cr2 ±2.39 μB.", "This is the lowest state found from 14 collinear starts. On the structure relaxed from parallel spins, rougher runs with fewer k-points give the states these energies in meV per Cr, by the share of pairs that are opposed: all of Cr1–Cr2 at 4.50 Å, 2/3 of Cr2–Cr2 at 4.73 Å and 1/3 of Cr1–Cr1 at 4.79 Å, −6.3; all of Cr1–Cr2 at 4.50 Å, 1/3 of Cr2–Cr2 at 4.73 Å and 2/3 of Cr1–Cr1 at 4.79 Å, −6.0; all of Cr1–Cr2 at 4.50 Å, 2/3 of Cr2–Cr2 at 4.73 Å and 2/3 of Cr1–Cr1 at 4.79 Å, −5.5; this order (all of Cr1–Cr2 at 4.50 Å, all of Cr2–Cr2 at 4.73 Å and all of Cr1–Cr1 at 4.79 Å), −4.4; parallel, 0. With the full k-points, and relaxed only where that promised a gain, this state lies 4.4 meV per Cr below parallel spins. Relaxing this order promised next to no gain, so its structure is the one to which the parallel start relaxed. The order that is lowest in the list ends 1.4 meV per Cr above this one. The list leaves out further states, from −4.0 up.", "Band gap (SCAN): 3.30 eV, indirect, from the zone-boundary point k = (0.5, 0, 0.5) to the zone-boundary point k = (0, 0.5, 1). The least direct gap is 3.35 eV, at a point near k = (0.01, 0.3, 0.44). Here k is in the reciprocal axes of the conventional cell."]}, "run_times": {"this_calculation": ["The learned potential PET-OMat, first guess at the structure, which DFT may not use (34 atoms): 10 s on 4 vCPUs (AMD EPYC).", "VASP, SCAN single point, 18 runs (spin-polarised): from 4.1 min (34 atoms, 16 k-points, light settings) to 52 min (68 atoms, 16 k-points, light settings) on 16 vCPUs, summing to 5.3 h.", "VASP, SCAN single point (34 atoms, 16 k-points, light settings): 23 min on 4 vCPUs (AMD EPYC).", "VASP, SCAN single point, 2 runs (68 atoms, spin-polarised): 78 min (32 k-points) and 3.7 h (24 k-points) on 32 vCPUs (AMD EPYC).", "The learned potential PET-OMat, finite-difference Hessian to precondition DFT's relaxation (34 atoms): 12 s on 4 vCPUs (Intel Xeon).", "VASP, SCAN relaxation (34 atoms, 16 k-points, spin-polarised, 6 steps): 46 min on 16 vCPUs (AMD EPYC).", "VASP, SCAN single point with band energies (34 atoms, 4×4×4 k-mesh, bands at 103 k-points, spin-polarised): 76 min on 32 vCPUs (Intel Xeon).", "Together these used 300 vCPU-hours."]}}